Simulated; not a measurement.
{"formula": "Mg4Pd3", "space_group": "R-3", "property": "optical response and colour of a metal", "method": {"name": "r²SCAN", "program": "dft", "known_error": "In our tests on 21 metals, its reflectance near 633 nm missed the measured one by 4 percentage points in the median, but by 19 to 28 in copper, TiN and AuAl₂, and in an earlier test by 38 in VN."}, "notes": ["The spectrum is that of independent particles, without local fields or spin–orbit coupling. The free electrons' damping isn't calculated, but taken as 0.1 eV. The transitions between bands are smeared by 0.1 eV, and their lifetimes, which would smooth peaks and dips, are left out.", "A reflectance is a flat surface's at normal incidence, and the colour is that of its mirror reflection in daylight. They and ε are means over polarisations. The film is free-standing and has that mean ε, and the sunlight is AM1.5G. The sphere is far smaller than the wavelength, and a value for a range is a mean over photon energy. The dip is the lowest clear local minimum from 390 to 750 nm, and its place is only rough.", "The lowest plasmon is taken as the first energy at which ε₁ rises through zero with an ε₂ under 2, or under 5 if that zero is sharp. The strongest peak of energy loss can lie far higher. Over 8 eV ε₁ often grazes zero, so the plasmon can be many eV wide, and another zero could have counted. Its energy hasn't been tested against measurement."], "structure": {"cell": {"a": 11.946, "c": 5.556}, "sites": [["Mg", "3a", 0, 0, 0], ["Mg", "3b", 0, 0, 0.5], ["Mg", "18f", 0.051, 0.2505, 0.1757], ["Pd", "18f", 0.05, 0.2323, 0.6797]], "relaxed_in": "r²SCAN", "starting_structure": "a calculated one from the Alexandria database"}, "values": {"unscreened_plasma_energy_of_free_electrons_eV": 6.1, "least_unscreened_plasma_energy_over_polarisations_eV": 6.03, "polarisation_of_plasmon_and_onset": "none, as they are those of the mean ε", "lowest_plasmon_eV": 12.06, "interband_onset_eV": null, "reflectance_percent": {"450 nm": 47, "550 nm": 66, "633 nm": 80, "650 nm": 83}, "permittivity_at_633_nm": {"ε1": -11, "ε2": 4.7}, "dip_in_reflectance": {"wavelength_nm": 460, "reflectance_percent": 45}, "interband_ε2": {"0.5 eV": 132, "0.75 eV": 35, "1 eV": 14, "1.25 eV": 7.3, "1.5 eV": 4.5, "2 eV": 4.4, "3 eV": 7.8, "5 eV": 4.2}, "plasmonic_quality_−ε1/ε2_at_633_nm": 2.3, "colour_CIELAB": {"L*": 85, "a*": 5, "b*": 18, "C*": 18}, "sunlight_absorbed_by_an_opaque_piece_percent": 21, "daylight_through_a_10_nm_film_percent": 51, "width_of_hyperbolic_range_eV": 0.0, "absorption_of_a_small_sphere_in_water_um2_per_um3": {"400 to 700 nm": 32, "700 to 1350 nm": 1.5}, "mean_interband_ε2_from_800_to_2500_nm": 27}, "ground_state": {"method": "r²SCAN", "program": "dft", "energy_above_hull_meV_per_atom": 19, "magnetic_order": "none"}, "notes_on_the_results": {"notes": ["The free electrons' plasma energy is 6.10 eV (6.0 across c and 6.2 along c). The mean ε₁ first rises through zero at 7.01 eV, but with an ε₂ of 2.3 that is too damped to count as a plasmon. With such a loss a zero counts only if its width is under a fifth of its energy, and this one's width is 5.51 eV. The lowest zero that is sharp, or has little loss, is the plasmon at 12.06 eV.", "Up to 8 eV, the mean ε₂ of the transitions between bands has a local peak of 8.5 at 2.9 eV. It is already over 1 at 0.3 eV, the lowest energy that is looked at, so no onset is given. A clear window, in which it stays under 1 just above the plasmon, is looked for only where the plasmon lies under 5 eV.", "Between 0.5 and 5 eV, a small sphere of it in water absorbs with its most prominent peak at 2.52 eV, where its cross-section for each volume is 45 μm² per μm³ and ε is −3.8 + 5.9i. By 5 eV that cross-section has risen further, to 114. The sphere's plasmon needs ε₁ near −3.5 and a small ε₂.", "From 7.55 eV to 7.86 eV, ε₁ is negative for one polarisation and positive for another. But to count as hyperbolic it has to be larger in size than ε₂ in both, and no such range is 0.05 eV wide. Within that stretch it comes nearest at 7.76 eV, where ε is −0.03 + 2.3i across c and 0.04 + 2.4i along c."]}, "run_times": {"this_property": ["r²SCAN single point with independent-particle optics (14 atoms, 320 k-points, 195 bands, k·p interpolation between the k-points): 85 s on 16 vCPUs (AMD EPYC)."]}}